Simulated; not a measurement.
{"formula": "Li5CrCl8", "space_group": "Cmmm", "property": "band gap and magnetic moments under pressure", "method": {"name": "r²SCAN+U (U = 1 eV on Cr), from cells of slightly less and more volume with the shape and atoms relaxed, at 0 K", "program": "dft", "known_error": "In our tests of r²SCAN on nine mostly stiff crystals without moments, the gap's dE/d ln V was on average 1.0 eV from the measured one and its dE/dP 7 meV per GPa, though a soft crystal's error per GPa can be many times that, and those tests say nothing of a magnet's slopes."}, "notes": ["The remaining notes are on the crystal's structure and ground state.", "In our tests on five chlorides and bromides, the gap in r²SCAN with a U was up to 1.5 eV too narrow.", "r²SCAN+U can choose the wrong magnetic order, or give one to a crystal that really has none."], "caution": "Some of these results are doubtful; see the notes after them.", "structure": {"cell": {"a": 7.239, "b": 10.158, "c": 7.229}, "sites": [["Li", "2a", 0, 0, 0], ["Li", "8m", 0.25, 0.25, 0.233], ["Cr", "2d", 0, 0, 0.5], ["Cl", "4i", 0, 0.2482, 0], ["Cl", "4j", 0, 0.233, 0.5], ["Cl", "8o", 0.2303, 0, 0.2683]], "relaxed_in": "r²SCAN+U (U = 1 eV on Cr)", "starting_structure": "a calculated one from the Materials Project"}, "values": {"gap_slope_with_pressure_meV_per_GPa": -8.3, "gap_slope_with_log_volume_eV": 0.21, "least_direct_gap_slope_with_log_volume_eV": 0.09, "log_moment_slope_with_log_volume": 0.05, "hydrostatic_bulk_modulus_GPa": 25.7}, "ground_state": {"method": "r²SCAN+U", "program": "dft", "energy_above_hull_meV_per_atom": 0, "band_gap_eV": 3.0, "magnetic_order": "ferromagnetic", "kind_of_order_is_decided_in_this_method": false}, "notes_on_the_results": {"notes": ["With 2% less and more volume (steps of 0.02 in ln V), and the shape and atoms relaxed, in the same magnetic order, the pressure changes by +0.54 and −0.49 GPa, which is a bulk modulus of 25.7 GPa. Each 1% of volume changes a by 0.39%, b by 0.32% and c by 0.28%.", "The r²SCAN+U gap changes by −3 meV when squeezed and by +5 meV when stretched, so dE/d ln V is 0.21 eV and dE/dP is −8.3 meV per GPa.", "The least direct gap changes by −2 meV when squeezed and by +1 meV when stretched, so its dE/d ln V is 0.09 eV and its dE/dP is −3.5 meV per GPa.", "The integral of the spin density's size, which is 0.25 μB per atom, changes by −0.10% when squeezed and by +0.10% when stretched, so d ln m/d ln V is 0.05. The net moment doesn't change.", "A slope of under 1 eV in the volume is within the method's error, so even its sign is unsure.", "The remaining notes are on the crystal's structure and ground state.", "The magnetic order is undecided, since the lowest states are too close to rank with confidence.", "The gap depends on the order: in r²SCAN+U and on the same k-points, another state, with opposed spins and no net moment, has a gap that is 0.07 eV wider."]}, "run_times": {"this_property": ["r²SCAN+U relaxation in a fixed cell, 8 runs (14 atoms, 144 k-points, spin-polarised): from 12 s (1 step) to 19 s (3 steps) on 16 vCPUs (AMD EPYC), summing to 2.1 min.", "r²SCAN+U single point with band energies, 3 runs (14 atoms, 144 k-points, bands at 43 k-points, spin-polarised): 12 to 13 s each on 16 vCPUs (AMD EPYC), summing to 37 s.", "Together these used 43 vCPU-minutes."]}}